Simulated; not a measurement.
{"formula": "LaPdAg", "space_group": "Pmma", "property": "Bader charges", "method": {"name": "r²SCAN, with Bader's analysis of the density", "program": "our DFT code", "known_error": "In our tests on over 100 crystals, our DFT code's and VASP's mean charges of an element differed by 0.01 e in the median, and by about 0.3 e at most, in perchlorates, where our DFT code's match a calculation with all the electrons."}, "notes": ["A Bader charge is not an oxidation state: in a salt it's usually smaller, and in an alloy it also counts how the atoms share the space.", "Our own script averages the atoms' charges, and gives any maximum of the density on a bond between two like atoms of a non-metal or metalloid to those atoms.", "Electrons between the atoms, as in an electride, count as an atom's unless the density has a maximum there."], "caution": "The crystal's structure or ground state is in some doubt; see the notes after the results.", "structure": {"cell": {"a": 4.582, "b": 3.742, "c": 8.303}, "sites": [["La", "2e", 0.25, 0, 0.2178], ["Pd", "2f", 0.25, 0.5, 0.9094], ["Ag", "2f", 0.25, 0.5, 0.584]], "relaxed_in": "r²SCAN", "starting_structure": "a calculated one from the Alexandria database"}, "values": {"mean_charges_e": {"La": 1.54, "Pd": -0.97, "Ag": -0.57}, "mean_basin_volumes_Å3": {"La": 22.6, "Pd": 23.3, "Ag": 25.3}}, "ground_state": {"method": "r²SCAN", "program": "our DFT code", "energy_above_hull_meV_per_atom": 51, "magnetic_order": "none"}, "notes_on_the_results": {"notes": ["The remaining notes are on the crystal's structure and ground state.", "The crystal lies 51 meV per atom above another structure of this formula, one built by analogy with a form of PrPdGa, in space group Pnma."]}, "run_times": {"this_property": ["Our DFT code, r²SCAN single point with Bader charges (6 atoms, 594 k-points): 41 s on 4 vCPUs (Intel Xeon)."]}}